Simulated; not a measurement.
{"formula": "Ru2SeS3", "space_group": "P2_1", "property": "a calculation that gave no result", "of": {"calculation": "a switching path"}, "method": {"name": "a switching path, for the crystal as relaxed in r²SCAN", "program": "The DFT code for the ground state"}, "structure": {"cell": {"a": 5.72, "b": 5.721, "c": 5.724, "beta": 90.69}, "sites": [["Ru", "2a", -0.0001, 0, 0.2594], ["Ru", "2a", 0.4925, 0.5082, 0.2515], ["Se", "2a", 0.1172, 0.8889, 0.8667], ["S", "2a", 0.1155, 0.6205, 0.3681], ["S", "2a", 0.3869, 0.1188, 0.3642], ["S", "2a", 0.3878, 0.3928, 0.8591]], "relaxed_in": "r²SCAN", "starting_structure": "a calculated one from the Materials Project"}, "ground_state": {"method": "r²SCAN", "program": "dft", "energy_above_hull_meV_per_atom": 25, "magnetic_order": "none"}, "notes_on_the_results": {"notes": ["The polarisation would be the change from a reference, a non-polar structure halfway to the reversed crystal, and each near one that DFT was given couldn't be relaxed, or changed too far as it relaxed. The search went on to far references, which take a large shear, or a shift of over 1.2 Å for some atom or 0.56 Å as a root mean square. A far one, in space group P-42_1m, lies 413 meV per atom above the crystal. It gives no polarisation, since it has no gap, or one under 0.15 eV, in r²SCAN (whose gaps are usually too narrow). A far one, in space group P2_1/m, lies 583 meV per atom above the crystal. It gives no polarisation, since it has no gap, or one under 0.15 eV, in r²SCAN (whose gaps are usually too narrow). Of six far references that were found, DFT was given only the two that a learned potential, PET-OMat, chose after relaxing each itself. No value here is the potential's.", "The remaining notes are on the crystal's structure and ground state.", "At its size, the gap in r²SCAN is typically 20 to 40% too narrow, by our tests, and can be under half the real one."]}, "run_times": {"this_calculation": ["r²SCAN relaxation, 8 runs (12 atoms): from 14 s (432 k-points, 3 steps) to 24 s (96 k-points, 16 steps) on 16 vCPUs (AMD EPYC), summing to 2.5 min.", "r²SCAN relaxation (12 atoms, 96 k-points, 12 steps): 41 s on 4 vCPUs (Intel Xeon).", "The learned potential PET-OMat, screening of polarisation-switching paths (12 atoms, 6 paths): 31 s on 4 vCPUs (AMD EPYC).", "r²SCAN single point (12 atoms, 432 k-points): 25 s on 4 vCPUs (Intel Xeon).", "Together these used 46 vCPU-minutes."]}}